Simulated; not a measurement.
{"formula": "Ba3PdAl10O20", "space_group": "C2/m", "property": "refractive index and optical absorption", "method": {"name": "r²SCAN by independent particles, moved to HSE06's gap, without excitons, local fields, phonons or spin–orbit coupling", "program": "dft", "known_error": "In our tests on 54 crystals with direct gaps over 1.2 eV, it missed the refractive index measured below the gap by 3% on average, while Abbe numbers were about a quarter too high, and absorption near the edge was often only half the measured."}, "notes": ["If this gap lies between the filled and the empty d levels of Pd, excitations within that shell can absorb light far below it.", "The onsets share the error of HSE06's gap. We have no test on such crystals, and in our tests on nine compounds of Pd, Pt or Ir without moments, none an oxide, fluoride or chloride, HSE06 missed the measured gap by 0.3 eV on average, either way.", "Coordinates of k are in the reciprocal axes of the conventional cell.", "The remaining notes are on the crystal's structure and ground state.", "In our tests on compounds of Rh, Ir, Pd, Pt or Au with oxygen or a halogen, the gap in r²SCAN was typically 30 to 50% narrower than HSE06's, which may itself be too wide."], "structure": {"cell": {"a": 15.597, "b": 11.328, "c": 5.031, "beta": 107.85}, "sites": [["Ba", "2a", 0, 0, 0], ["Ba", "4i", 0.2773, 0, 0.2553], ["Pd", "2b", 0, 0.5, 0], ["Al", "4h", 0, 0.3651, 0.5], ["Al", "8j", 0.1357, 0.287, 0.1647], ["Al", "8j", 0.147, 0.14, 0.6605], ["O", "4i", 0.1066, 0, 0.5331], ["O", "4i", 0.436, 0, 0.5967], ["O", "8j", 0.0702, 0.3753, 0.8817], ["O", "8j", 0.0855, 0.2553, 0.4344], ["O", "8j", 0.138, 0.1518, 0.999], ["O", "8j", 0.2387, 0.3563, 0.3085]], "relaxed_in": "r²SCAN", "starting_structure": "a guess, made by putting other elements into another crystal's structure, and relaxing or resizing it with learned potentials"}, "values": {"refractive_index_at_long_wavelengths": 1.78, "electronic_permittivity": 3.16, "refractive_index_at_589_nm": 1.81, "refractive_index_at_589_nm_by_polarisation": {"nearly perpendicular to the bc plane": 1.78, "along b": 1.8, "at 4° from c": 1.84}, "birefringence_at_long_wavelengths": 0.054, "birefringence_at_589_nm": 0.063, "abbe_number": 35, "onset_of_direct_absorption_at_1_per_μm_eV": 4.41, "onset_above_band_gap_eV": 0.45, "onset_of_direct_absorption_at_10_per_μm_eV": 4.72, "direct_absorption_at_589_nm_per_μm": 0, "efficiency_of_an_ideal_solar_cell_0.5_μm_thick_by_direct_absorption_percent": 0.0}, "ground_state": {"method": "r²SCAN", "program": "dft", "energy_above_hull_meV_per_atom": 0, "magnetic_order": "none"}, "notes_on_the_results": {"notes": ["Every transition is moved up by 1.41 eV, which makes the least direct gap 3.99 eV, as in HSE06. The band gap in HSE06 is 3.96 eV, and without phonons nothing is absorbed between the two.", "The transition across r²SCAN's least direct gap, at the zone-boundary point k = (0.5, 0.5, −0.5), is forbidden or nearly so: its Kane energy 2|p|²/m is under 0.01 eV. The first transition at that point whose mean Kane energy is 1 eV or more lies 2.15 eV higher.", "Direct absorption that is under 1 per μm, but can still matter in a thick piece, begins at the least direct gap of 3.99 eV.", "Some polarisation reaches 1 per μm at 4.32 eV, and at 4.72 eV all of them do, a spread of 0.40 eV. The first polarisation lies perpendicular to the ab plane and the last along a, 89° apart.", "Up to 11 eV, the mean ε₂, smoothed, has peaks of 0.60 at 4.8 eV, 2.9 at 5.7 eV and 2.8 at 10.2 eV."]}, "run_times": {"this_property": ["HSE06 single point (34 atoms, 24 k-points): 27 s on 16 vCPUs (AMD EPYC).", "r²SCAN single point with independent-particle optics, 2 runs (34 atoms, 40 k-points): 15 s (1 k-point for the optics, 72 empty bands) and 3.7 min (115 empty bands) on 16 vCPUs (AMD EPYC).", "Together these used 71 vCPU-minutes."]}}